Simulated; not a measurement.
{"formula": "CsSrPuCl6", "space_group": "P-31c", "property": "electric field gradients and quadrupole couplings", "method": {"name": "r²SCAN+U (U = 1 eV on Pu)", "program": "dft", "known_error": "In our tests on 74 crystals, none a known magnet or with a U, 83 quadrupole couplings lay typically 10% from the measured ones, but small ones can be far off, and in four salts with nearly degenerate d orbitals Fe's Mössbauer splittings were mostly 1.6 to 3 times too large."}, "notes": ["The gradients are for atoms at rest. Vzz is the tensor's principal value of largest size. A coupling is the size of eQVzz/h, for the isotope's tabulated quadrupole moment Q (Stone, IAEA, INDC(NDS)-0833, 2021).", "Spin–orbit coupling is left out, which can move the gradients at and beside Pu. In our tests it moved some heavy elements' by next to nothing, and Bi's in Bi₂Se₃ by over half.", "The remaining notes are on the crystal's structure and ground state.", "With spin–orbit coupling a gap in r²SCAN+U is usually too narrow, so it needn't be nearer the real one than the gap without.", "r²SCAN+U can choose the wrong magnetic order, or give one to a crystal that really has none."], "caution": "The crystal's structure or ground state is in some doubt; see the notes after the results.", "values": {"sites": {"Cs": {"Vzz_1e21_V_per_m2": -1.05, "asymmetry": 0.43, "isotope": "133Cs", "quadrupole_coupling_size_MHz": 0.087, "highest_NQR_line_MHz": 0.018}, "Sr": {"Vzz_1e21_V_per_m2": 1.83, "asymmetry": 0.28, "isotope": "87Sr", "quadrupole_coupling_size_MHz": 13.5, "highest_NQR_line_MHz": 2.23}, "Pu": {"Vzz_1e21_V_per_m2": null}, "Cl": {"Vzz_1e21_V_per_m2": 3.26, "asymmetry": 0.76, "isotope": "35Cl", "quadrupole_coupling_size_MHz": 6.44, "highest_NQR_line_MHz": 3.51}}}, "structure": {"cell": {"a": 7.485, "c": 14.653}, "sites": [["Cs", "2b", 0, 0, 0], ["Sr", "2c", "1/3", "2/3", 0.25], ["Pu", "2d", "2/3", "1/3", 0.25], ["Cl", "12i", 0.0155, 0.3827, 0.6444]], "relaxed_in": "r²SCAN+U (U = 1 eV on Pu)", "starting_structure": "a calculated one from the Alexandria database"}, "ground_state": {"method": "r²SCAN+U", "program": "dft", "energy_above_hull_meV_per_atom": 27, "magnetic_order": "ferromagnetic", "kind_of_order_is_decided_in_this_method": false}, "notes_on_the_results": {"notes": ["In 10²¹ V/m², Vzz comes out as +8.1 (asymmetry 0.24) at Pu. That isn't given as a value, since the f shell may be partly filled, and this calculation can't be relied on for which of its orbitals are filled.", "By Löwdin's projections, Cl's p orbital along the axis of Vzz holds 1.78 electrons, and the two across it 1.84 each on average. These counts move charge from anions to cations, so they compare only between sites with like neighbours, and to about 0.03 electron. In our tests an imbalance of under 0.2 electron followed the gradient poorly.", "The gradients are those of the magnetic state, whose order, uneven filling of the orbitals or slight distortion can give a site a gradient or an asymmetry that the structure's symmetry forbids. Where it makes a site's atoms differ, the largest is given. Vzz runs from −2.38 to +3.26 at Cl. An NQR line leaves out the hyperfine field of that order, which would split it.", "The remaining notes are on the crystal's structure and ground state.", "The ground state's moments on plutonium are the spins alone, without the orbital moments that spin–orbit coupling brings. The real moments on plutonium, and their order, may be quite different, or they may vanish.", "The magnetic order is undecided, since the lowest states are too close to rank with confidence. The spins lie 7.5 Å or more apart and hardly couple, so they would be paramagnetic at all but the lowest temperatures.", "An order of the f orbitals strains the crystal by up to 0.3% and shifts atoms by up to 0.04 Å, which is averaged out in the structure that is given.", "The electrons with a U may settle in several states, and this is the lowest that a search found in this cell."]}, "run_times": {"this_property": ["r²SCAN+U single point with electric field gradients (18 atoms, 60 k-points, spin-polarised): 1.9 min on 16 vCPUs (Intel Xeon).", "r²SCAN+U single point (18 atoms, 60 k-points, spin-polarised): 49 s on 16 vCPUs (AMD EPYC).", "Together these used 43 vCPU-minutes."]}}